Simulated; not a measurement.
{"material": "amorphous Sb₁₇Si₁₁Te₅₀.₄S₂₁.₆", "family": "chalcogenide glasses", "design": {"Ge": 0, "As": 0, "Sb": 17, "Si": 11, "Ga": 0, "chalcogens": {"Te": 70, "S": 30}}, "nominal_atomic_percent": {"Sb": 17, "Si": 11, "Te": 50.4, "S": 21.6}, "method": "One small cell of this glass, which a learned potential quenched from the melt. r²SCAN-D3 in the DFT code relaxed the atoms without spin, in a cell whose volume the potential had set, and HSE06 was run on the result. A gap lies between a cell's highest filled and lowest empty levels at Γ. The gap without tail states leaves about four orbitals per hundred atoms out of each band. The formation energy is from the elements' crystals, with no correction. The quench is many orders of magnitude faster than any real melt's, and the glass has no hydrogen or pores, so a deposited film may be denser or lighter. This composition may crystallise or unmix when it is really melted. In tests r²SCAN-D3 lowered the potential's resting cells by 20 to 75 meV/atom, so the potential's structures are approximate. No glass with Sb and without Ge was compared with measurements. In such selenides this potential has given Sb four Se at 2.72 Å, where measured Ge–Ga–Sb–Se glasses have three at 2.58 Å, so this network may be its artefact.", "check_against_measurements": "None of these values has been checked against measurements.", "atoms_in_the_cell": {"S": 18, "Sb": 14, "Si": 9, "Te": 41}, "shows_crystalline_order": false, "formation_energy_ev_per_atom": -0.136, "r2scan_gap_ev": 0.811, "r2scan_gap_without_tail_states_ev": 1.221, "hse06_gap_ev": 1.176, "hse06_gap_without_tail_states_ev": 1.598, "relaxation": {"converged": true, "steps": 23, "energy_change_ev": -2.327, "largest_force_left_ev_per_angstrom": 0.04}, "structure_from_the_learned_potential": {"cubic_cell_side_angstrom": 13.999, "positions_angstrom": {"S": [[6.033, 3.194, 10.358], [13.566, 4.619, 8.407], [12.751, 2.574, 11.186], [1.141, 1.232, 13.53], [6.795, 12.368, 9.751], [13.602, 11.959, 7.581], [7.408, 1.766, 5.784], [7.559, 6.698, 10.868], [0.344, 13.476, 10.729], [6.035, 9.135, 8.721], [4.289, 6.63, 10.677], [12.747, 2.613, 5.465], [12.015, 1.824, 2.051], [1.893, 2.687, 10.361], [9.611, 3.806, 3.459], [3.164, 4.216, 13.888], [7.446, 12.707, 13.09], [5.69, 9.66, 11.889]], "Sb": [[0.824, 3.586, 0.294], [11.546, 5.835, 5.233], [11.665, 8.219, 12.338], [0.904, 12.299, 1.554], [13.66, 7.077, 9.147], [3.834, 11.929, 4.654], [6.101, 13.764, 0.92], [12.849, 13.996, 8.756], [3.538, 5.603, 1.865], [8.149, 5.757, 2.862], [1.116, 3.35, 6.075], [11.698, 10.506, 8.129], [8.56, 0.469, 7.584], [5.889, 5.213, 11.975]], "Si": [[11.272, 3.853, 2.126], [5.913, 7.993, 10.54], [0.562, 1.422, 11.493], [0.171, 3.947, 10.331], [6.288, 13.496, 11.503], [6.992, 1.766, 11.58], [5.456, 10.716, 10.042], [13.411, 1.678, 3.665], [6.737, 0.086, 4.658]], "Te": [[4.399, 0.592, 3.772], [5.449, 7.318, 0.703], [8.858, 9.868, 0.975], [2.868, 7.295, 7.757], [12.869, 5.72, 2.732], [5.012, 5.109, 5.504], [1.647, 2.714, 3.093], [12.388, 12.051, 0.328], [10.627, 12.53, 9.823], [11.438, 10.04, 1.988], [9.285, 6.468, 0.297], [3.143, 11.641, 9.706], [1.69, 6.684, 5.289], [1.791, 0.655, 6.897], [13.264, 7.988, 6.038], [1.041, 8.04, 0.729], [6.74, 2.439, 0.03], [5.65, 3.806, 2.861], [1.861, 9.829, 12.769], [10.65, 4.178, 13.706], [10.769, 13.928, 5.832], [9.492, 1.735, 11.212], [13.638, 9.922, 11.067], [9.609, 2.833, 8.667], [0.467, 5.98, 11.776], [13.807, 13.202, 4.023], [3.839, 13.444, 11.986], [10.894, 7.115, 9.865], [0.894, 9.797, 2.908], [3.776, 4.126, 7.9], [4.297, 1.371, 7.718], [9.603, 10.159, 12.327], [8.117, 7.826, 6.528], [8.279, 13.667, 2.716], [4.761, 10.868, 2.185], [6.357, 11.932, 5.918], [2.167, 9.992, 7.453], [7.656, 5.122, 6.543], [10.17, 11.233, 5.795], [9.8, 7.921, 4.285], [5.652, 8.467, 3.266]]}}, "structure_relaxed_by_dft": {"cubic_cell_side_angstrom": 13.999, "positions_angstrom": {"S": [[5.703, 3.33, 10.276], [13.4, 4.072, 8.609], [12.883, 2.502, 11.689], [1.353, 1.236, 13.987], [6.666, 12.417, 9.582], [13.506, 11.939, 8.156], [7.321, 1.381, 5.714], [7.501, 6.714, 10.813], [0.225, 13.361, 11.339], [5.874, 9.156, 8.732], [4.203, 6.727, 10.797], [12.61, 2.312, 5.407], [12.324, 2.01, 1.932], [1.971, 2.438, 10.734], [9.704, 3.706, 3.487], [3.244, 4.472, 13.931], [7.554, 12.832, 12.848], [5.72, 9.733, 11.888]], "Sb": [[1.009, 3.634, 0.612], [11.667, 6.183, 5.403], [11.527, 7.867, 12.676], [0.806, 12.236, 1.068], [13.789, 7.32, 9.531], [3.593, 11.905, 4.267], [6.181, 13.818, 0.681], [12.929, 0.056, 9.236], [3.963, 5.583, 2.012], [8.099, 5.527, 2.889], [0.889, 3.429, 6.665], [11.472, 10.688, 8.775], [8.837, 0.198, 7.355], [5.834, 5.182, 11.911]], "Si": [[11.349, 3.925, 2.173], [5.856, 8.015, 10.569], [0.645, 1.308, 11.982], [0.264, 3.699, 10.526], [6.278, 13.617, 11.334], [6.937, 1.915, 11.289], [5.363, 10.783, 10.051], [13.576, 1.747, 3.655], [6.648, 13.85, 4.421]], "Te": [[4.329, 0.571, 3.701], [5.892, 7.41, 1.023], [8.798, 10.246, 0.727], [3.332, 7.795, 7.126], [12.739, 5.938, 2.816], [4.927, 4.505, 5.276], [1.723, 3.096, 3.294], [12.259, 12.01, 13.903], [10.452, 12.93, 10.11], [11.389, 10.063, 1.708], [8.897, 6.092, 0.226], [2.984, 11.602, 9.855], [1.36, 6.677, 5.505], [1.576, 0.648, 7.095], [13.25, 8.461, 6.016], [1.386, 7.996, 0.731], [7.145, 2.45, 13.719], [5.846, 3.547, 2.702], [2.072, 9.608, 12.599], [10.864, 4.218, 13.744], [11.027, 13.516, 5.725], [9.387, 2.356, 10.836], [13.546, 9.62, 11.307], [9.656, 2.761, 8.128], [0.754, 5.83, 11.709], [0.253, 13.259, 3.707], [3.92, 13.343, 12.115], [11.05, 6.893, 10.043], [0.649, 9.876, 2.65], [3.352, 4.203, 8.078], [4.073, 1.537, 7.835], [9.492, 9.635, 12.104], [7.846, 7.985, 6.144], [8.293, 13.563, 2.544], [4.547, 11.071, 1.597], [6.104, 11.627, 5.596], [2.329, 10.343, 7.146], [7.294, 5.276, 6.446], [10.305, 10.899, 6.164], [9.743, 7.836, 4.14], [5.829, 9.211, 3.191]]}}, "run_times": ["a learned potential's quench at 0.5 K/ps in LAMMPS, 4 melts to a run, 4 runs (399 to 401 atoms): 4,124 to 4,198 s each on 4 vCPUs (Intel Xeon).", "a learned potential's quench of 6 small cells in LAMMPS (80 atoms): 202 s on 4 vCPUs (AMD EPYC).", "r²SCAN-D3 relaxation, 6 runs (80 to 83 atoms): 235 to 531 s each on 16 vCPUs (AMD EPYC, Intel Xeon).", "r²SCAN-D3 single point, 6 runs (80 to 83 atoms): 10 to 37 s each on 16 vCPUs (AMD EPYC, Intel Xeon).", "HSE06 single point, 6 runs (80 to 83 atoms): 29 to 74 s each on 16 vCPUs (AMD EPYC, Intel Xeon)."]}